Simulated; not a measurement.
{"formula": "SnTe2", "space_group": "P6_3mc", "property": "band gap", "method": {"name": "HSE06, without phonons or spin–orbit coupling, but for the values that name the coupling", "program": "dft", "known_error": "In our tests HSE06 closed several narrow gaps, of up to 0.3 eV, and an optical one of 0.75 eV. A zero can also be false where the real crystal has a lower symmetry."}, "notes": ["The calculation keeps the crystal's symmetry, so it could miss a gap that needs orbitals or charges to order, or atoms to pair."], "values": {"band_gap_eV": 0.0, "band_gap_with_spin_orbit_eV": 0.0}, "structure": {"cell": {"a": 4.155, "c": 12.711}, "sites": [["Sn", "2b", "1/3", "2/3", 0], ["Te", "2a", 0, 0, 0.1384], ["Te", "2b", "1/3", "2/3", 0.3633]], "relaxed_in": "r²SCAN+rVV10", "starting_structure": "a calculated one from the Open Quantum Materials Database"}, "ground_state": {"method": "r²SCAN+rVV10", "program": "dft", "energy_above_hull_meV_per_atom": 43, "band_gap_eV": 0.0, "band_gap_with_spin_orbit_eV": 0.0, "magnetic_order": "none"}, "notes_on_the_results": {"notes": ["The valence and conduction bands overlap, by at least 0.54 eV.", "When HSE06 is made self-consistent with spin–orbit coupling, any gap is still under 0.05 eV."]}, "run_times": {"this_property": ["HSE06 single point with band energies (6 atoms, 147 k-points, bands at 7 k-points): 32 s on 16 vCPUs (AMD EPYC).", "HSE06+SOC single point with band energies (6 atoms, 147 k-points, bands at 3 k-points): 6.9 min on 32 vCPUs (Intel Xeon).", "Together these used 3.8 vCPU-hours."]}}